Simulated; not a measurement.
{"formula": "Ag2AlF6", "space_group": "P2_1/c", "property": "magnetic moments under pressure", "method": {"name": "r²SCAN, from cells of slightly less and more volume with the shape and atoms relaxed, at 0 K", "program": "dft", "known_error": "In our tests of r²SCAN on three strongly magnetic metals, the net moment's fall with pressure was within 12% of the measured one in two of them, but three times too small in YFe₂, and in 29 crystals whose d ln m/d ln V was 1 or more, another meta-GGA found no magnetic order in half, and typically differed by a factor of two in the rest."}, "notes": ["The remaining notes are on the crystal's structure and ground state.", "Without a U, r²SCAN can turn an insulating oxide or halide with moments into a metal.", "r²SCAN can give a metal moments that are too large, or that the real one lacks, and can choose the wrong order."], "caution": "The crystal's structure or ground state is in some doubt; see the notes after the results.", "values": {"log_moment_slope_with_log_volume": 0.06, "hydrostatic_bulk_modulus_GPa": 39.9}, "structure": {"cell": {"a": 5.518, "b": 5.588, "c": 9.699, "beta": 122.45}, "sites": [["Ag", "4e", 0.3162, 0.0843, 0.7884], ["Al", "2a", 0, 0, 0], ["F", "4e", 0.024, 0.1025, 0.1874], ["F", "4e", 0.2357, 0.7464, 0.6098], ["F", "4e", 0.3113, 0.1766, 0.053]], "relaxed_in": "r²SCAN", "starting_structure": "a calculated one from the Alexandria database"}, "ground_state": {"method": "r²SCAN", "program": "dft", "energy_above_hull_meV_per_atom": 42, "magnetic_order": "ferromagnetic", "kind_of_order_is_decided_in_this_method": false}, "notes_on_the_results": {"notes": ["With 2% less and more volume (steps of 0.02 in ln V), and the shape and atoms relaxed, in the same magnetic order, the pressure changes by +0.82 and −0.77 GPa, which is a bulk modulus of 39.9 GPa. Each 1% of volume changes a by 0.05%, b by 0.27% and c by 0.70%, and the angles too.", "The integral of the spin density's size, which is 0.12 μB per atom, changes by −0.14% when squeezed and by +0.12% when stretched, so d ln m/d ln V is 0.06. The net moment doesn't change.", "The remaining notes are on the crystal's structure and ground state.", "The magnetic order is undecided, since the lowest states are too close to rank with confidence."]}, "run_times": {"this_property": ["r²SCAN relaxation in a fixed cell, 7 runs (18 atoms, 360 k-points, spin-polarised): from 43 s (2 steps) to 86 s (4 steps) on 16 vCPUs (AMD EPYC), summing to 7.7 min."]}}